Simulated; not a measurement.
{"material": "amorphous SiO₂/largely crystalline HfO₂ with an oxide layer of Be", "family": "dipole layers between amorphous silica and largely crystalline hafnia", "design": {"dopant": "Be", "codopant": null, "share": 50}, "added_cations_1e14_per_cm2": {"Be": 7.26}, "method": "Learned potentials made this structure. NEP89 quenched the two films, and PET-MAD relaxed them, and then, with every mass set to 25 u, melted the middle of the stack at 5000 K, held it at 3200 K for 4.5 ps, cooled it to 1400 K in 9 ps and then to 100 K, and relaxed it. r²SCAN at 500 eV (PAW, Γ point, dipole correction) then relaxed it for up to 12 steps, towards 0.12 eV/Å. Atoms tagged 0 stayed where the potentials put them, and those tagged 2 moved as one body. The undoped stacks' and crystalline oxides' values were calculated beforehand in the DFT code, with the same PAW files. A threshold shift is the vacuum step of a blank, which is the same stack with a layer of HfO₂, less this stack's.", "check_against_measurements": "This method missed its check: for six elements, differences between mean shifts were 0.32 V off, where 0.25 was allowed and predicting no change gives 0.44. That supports a large change's direction, and not its size. The other quantities are unchecked. No measured shift was compared for Be.", "limits": "There is no silicon channel, gate metal or fixed charge, and the layer was put at the interface by hand. The potentials have no explicit long-range electrostatics. PET-MAD's energies favour large dipoles more than r²SCAN's do, so it probably exaggerates differences between layers. The slab's free faces can set its gap. The melt's height is fixed by an assumed volume for each oxide, which the added thickness mostly repeats.", "note": "This is one small glass. Its step scatters from glass to glass by 0.6 to 1.2 V, depending on the layer, so only the mean of many is a prediction. A state's shares are as the DFT code divides it among the atoms, and another division would give other shares.", "zero_of_the_shifts": "The blank only adds HfO₂ to HfO₂, which should shift nothing, yet its vacuum step lies 0.26 ± 0.05 V from that of the stack with no layer, for an unknown cause. So the zero of these shifts is unsure by about that much, and those from the blank were mostly more negative than the measured ones.", "threshold_shift_of_all_cells_V": {"mean": 0.151, "standard_error": 0.078, "cells": 127, "mean_from_the_stack_with_no_layer": 0.411}, "r2SCAN": {"vacuum_step_hafnia_less_silica_eV": -2.105, "slab_gap_eV": 4.128, "highest_filled_state_shares": {"O": 0.94, "Si": 0.04, "Hf": 0.0, "Be": 0.02}, "lowest_empty_state_shares": {"O": 0.41, "Si": 0.0, "Hf": 0.58, "Be": 0.01}, "threshold_shift_V": 0.677, "largest_force_left_eV_per_angstrom": 0.093, "dopants": {"Be": {"effective_coordination_number": 2.87, "oxygen_bond_angstrom": 1.546, "share_of_its_oxygens_on_Si": 0.32, "share_of_its_oxygens_on_Hf": 0.63}}, "Si_O_Si_bridges": 43, "oxygens_on_one_Si": 10, "O_O_bonds": 0}, "structure_from_the_learned_potentials": {"cell_angstrom": [10.5, 10.5, 28.0], "elements": "O Si Si Si O O O Si O O O Si Si O Si O Si Si Si O Si O O Si O O O Si Si O O O O O Si O O Si O O Si O O O O Si O O Si O O O O Si O Si O O O Si Si O O Si O O O O O O O O O O O O O O O Hf O O O Hf O O O Hf O O Hf O Hf O O O O Hf O O O Hf O O Hf O O Hf Hf Hf O O O Hf O Hf O O O O O Hf Hf Hf Hf O O O Hf Hf O O Hf O O O Hf Hf Hf O Hf O O O Be Be Be O Be Be O O O O O O O Be Be Be", "tags": "0011110000011011100100011010011000111010011111001101010011111000110111101221211111121212122121112112222112212112212122121212211112221222112122211111111111111111", "positions_angstrom": [[3.377, 3.662, 6.099], [4.443, 4.417, 7.082], [7.117, 6.432, 9.313], [3.397, 0.725, 15.167], [6.414, 6.004, 14.641], [4.904, 6.933, 12.537], [4.053, 10.207, 8.547], [3.452, 9.07, 7.544], [10.32, 10.194, 5.912], [0.429, 7.787, 7.195], [9.6, 4.135, 7.41], [3.033, 10.263, 12.51], [4.694, 9.865, 10.053], [0.727, 4.237, 5.455], [5.129, 5.808, 13.657], [2.845, 1.787, 16.367], [1.105, 8.171, 11.481], [1.226, 7.245, 8.544], [0.24, 4.218, 8.529], [0.751, 7.932, 9.924], [5.361, 7.169, 7.027], [0.87, 9.965, 8.367], [9.397, 2.346, 5.421], [8.648, 7.71, 11.598], [0.776, 1.352, 10.177], [4.699, 8.564, 6.64], [7.485, 1.128, 11.732], [9.644, 3.925, 5.823], [10.428, 0.563, 9.042], [3.649, 9.055, 13.395], [9.003, 0.063, 9.71], [4.219, 6.012, 6.96], [7.773, 5.666, 8.054], [6.551, 6.678, 6.035], [0.87, 2.824, 10.882], [5.203, 3.269, 10.776], [10.347, 3.754, 9.985], [0.819, 9.331, 6.867], [4.906, 8.03, 16.101], [2.749, 7.837, 8.382], [1.814, 3.294, 6.301], [8.908, 6.564, 15.129], [1.597, 9.671, 11.924], [2.422, 9.904, 15.538], [5.428, 4.462, 12.87], [3.853, 7.025, 11.304], [6.019, 4.172, 6.69], [0.948, 5.666, 8.64], [7.712, 10.428, 10.741], [6.29, 10.126, 9.957], [9.992, 1.498, 7.789], [2.328, 7.174, 11.876], [1.41, 1.772, 5.891], [3.843, 4.002, 10.193], [2.364, 9.515, 6.416], [7.235, 5.285, 6.545], [4.33, 8.32, 10.476], [2.44, 3.337, 10.718], [10.189, 7.741, 12.138], [6.348, 4.182, 11.53], [7.622, 7.058, 14.236], [4.112, 3.984, 8.607], [5.928, 7.349, 8.555], [10.37, 1.303, 6.207], [7.926, 6.733, 12.675], [0.2, 2.938, 12.324], [1.483, 3.366, 7.899], [8.04, 9.173, 11.704], [3.965, 0.222, 11.248], [6.622, 5.381, 10.459], [3.834, 5.598, 10.552], [8.346, 4.826, 5.428], [10.238, 1.678, 16.71], [3.353, 5.349, 20.761], [10.352, 0.098, 20.758], [8.66, 1.467, 18.867], [6.851, 7.876, 20.571], [2.931, 7.062, 16.98], [10.473, 4.196, 16.694], [1.506, 0.167, 17.266], [4.939, 6.77, 18.772], [1.646, 3.935, 18.677], [2.955, 1.015, 13.604], [10.352, 3.875, 22.147], [1.509, 1.47, 18.83], [8.601, 2.581, 22.518], [5.266, 3.997, 18.076], [1.602, 1.212, 21.041], [9.233, 3.2, 14.484], [5.101, 7.834, 22.526], [3.353, 3.874, 22.144], [5.092, 1.547, 18.789], [5.104, 1.211, 21.041], [10.267, 9.559, 16.916], [1.465, 6.645, 19.0], [3.278, 4.526, 16.87], [3.351, 2.622, 20.557], [6.916, 2.865, 18.23], [7.05, 1.434, 16.776], [1.606, 5.021, 22.578], [3.352, 0.096, 20.755], [8.602, 6.467, 21.058], [1.601, 2.581, 22.512], [1.225, 7.29, 14.798], [1.577, 5.496, 17.379], [8.602, 10.278, 22.575], [10.353, 5.351, 20.765], [6.867, 8.044, 18.483], [10.351, 9.131, 22.153], [8.566, 0.109, 17.336], [1.524, 9.177, 18.688], [5.102, 2.58, 22.513], [10.345, 2.626, 20.56], [8.621, 5.487, 17.125], [5.103, 5.02, 22.576], [10.309, 8.12, 18.516], [10.343, 7.878, 20.572], [8.599, 7.835, 22.533], [7.102, 8.525, 14.497], [6.851, 2.624, 20.558], [6.855, 6.461, 17.15], [8.602, 1.214, 21.043], [4.857, 5.975, 16.808], [5.104, 6.463, 21.054], [6.854, 3.873, 22.146], [5.305, 9.29, 18.926], [8.589, 9.253, 18.846], [6.854, 2.159, 14.3], [3.055, 7.938, 14.915], [3.352, 9.129, 22.15], [6.854, 5.349, 20.763], [1.603, 10.276, 22.572], [10.364, 2.864, 18.472], [5.101, 10.276, 22.573], [1.599, 7.835, 22.525], [8.604, 5.022, 22.579], [3.456, 8.343, 18.557], [3.439, 2.925, 18.181], [6.852, 9.129, 22.152], [4.97, 0.495, 15.369], [1.602, 6.464, 21.055], [6.853, 0.096, 20.758], [3.35, 7.874, 20.57], [8.658, 6.71, 18.879], [7.208, 2.089, 12.799], [6.237, 1.318, 15.404], [6.197, 8.816, 15.682], [8.642, 4.025, 18.615], [4.827, 0.106, 18.299], [7.763, 3.183, 15.035], [7.075, 9.317, 16.882], [7.717, 3.547, 12.209], [10.407, 6.75, 16.963], [3.929, 5.947, 14.74], [7.5, 3.928, 16.382], [8.318, 7.22, 10.074], [3.469, 10.22, 17.772], [9.366, 3.294, 12.922], [10.379, 7.054, 15.38], [10.104, 2.968, 15.727]]}, "structure_after_r2SCAN": {"cell_angstrom": [10.5, 10.5, 28.0], "elements": "O Si Si Si O O O Si O O O Si Si O Si O Si Si Si O Si O O Si O O O Si Si O O O O O Si O O Si O O Si O O O O Si O O Si O O O O Si O Si O O O Si Si O O Si O O O O O O O O O O O O O O O Hf O O O Hf O O O Hf O O Hf O Hf O O O O Hf O O O Hf O O Hf O O Hf Hf Hf O O O Hf O Hf O O O O O Hf Hf Hf Hf O O O Hf Hf O O Hf O O O Hf Hf Hf O Hf O O O Be Be Be O Be Be O O O O O O O Be Be Be", "tags": "0011110000011011100100011010011000111010011111001101010011111000110111101221211111121212122121112112222112212112212122121212211112221222112122211111111111111111", "positions_angstrom": [[3.377, 3.662, 6.099], [4.443, 4.417, 7.082], [7.118, 6.444, 9.297], [3.279, 0.904, 15.062], [6.397, 6.052, 14.593], [4.905, 6.994, 12.506], [4.053, 10.207, 8.547], [3.452, 9.07, 7.544], [10.32, 10.194, 5.912], [0.429, 7.787, 7.195], [9.6, 4.135, 7.41], [2.993, 10.352, 12.442], [4.692, 9.899, 10.041], [0.727, 4.237, 5.455], [5.098, 5.868, 13.626], [2.702, 1.975, 16.245], [1.099, 8.202, 11.47], [1.226, 7.245, 8.544], [0.24, 4.218, 8.529], [0.751, 7.929, 9.923], [5.361, 7.169, 7.027], [0.87, 9.965, 8.367], [9.397, 2.346, 5.421], [8.652, 7.716, 11.549], [0.782, 1.366, 10.167], [4.699, 8.564, 6.64], [7.509, 1.121, 11.768], [9.644, 3.925, 5.823], [10.428, 0.563, 9.042], [3.643, 9.188, 13.355], [9.007, 0.07, 9.72], [4.219, 6.012, 6.96], [7.773, 5.666, 8.054], [6.551, 6.678, 6.035], [0.856, 2.836, 10.873], [5.181, 3.297, 10.777], [10.326, 3.755, 9.978], [0.819, 9.331, 6.867], [4.901, 8.171, 15.989], [2.749, 7.837, 8.382], [1.814, 3.294, 6.301], [8.883, 6.617, 15.048], [1.573, 9.714, 11.878], [2.347, 10.055, 15.464], [5.398, 4.514, 12.853], [3.842, 7.063, 11.281], [6.019, 4.172, 6.69], [0.948, 5.666, 8.64], [7.712, 10.444, 10.741], [6.285, 10.175, 9.958], [9.992, 1.498, 7.789], [2.334, 7.231, 11.898], [1.41, 1.772, 5.891], [3.82, 4.027, 10.185], [2.364, 9.515, 6.416], [7.235, 5.285, 6.545], [4.325, 8.359, 10.463], [2.422, 3.363, 10.717], [10.178, 7.79, 12.127], [6.318, 4.224, 11.512], [7.607, 7.081, 14.138], [4.112, 3.984, 8.607], [5.928, 7.349, 8.555], [10.37, 1.303, 6.207], [7.932, 6.708, 12.599], [0.177, 2.958, 12.311], [1.483, 3.366, 7.899], [8.006, 9.158, 11.669], [3.935, 0.288, 11.189], [6.587, 5.429, 10.455], [3.797, 5.627, 10.546], [8.346, 4.826, 5.428], [10.148, 1.887, 16.645], [3.281, 5.597, 20.675], [10.28, 0.346, 20.672], [8.59, 1.69, 18.792], [6.78, 8.124, 20.485], [2.913, 7.265, 16.924], [10.401, 4.404, 16.621], [1.431, 0.376, 17.173], [4.885, 7.003, 18.713], [1.555, 4.185, 18.606], [2.846, 1.131, 13.489], [10.281, 4.123, 22.061], [1.466, 1.714, 18.735], [8.529, 2.829, 22.432], [5.203, 4.214, 17.995], [1.53, 1.459, 20.955], [9.186, 3.376, 14.415], [5.03, 8.081, 22.44], [3.281, 4.121, 22.058], [4.985, 1.78, 18.722], [5.032, 1.458, 20.955], [10.193, 9.767, 16.84], [1.402, 6.88, 18.908], [3.197, 4.712, 16.821], [3.279, 2.87, 20.471], [6.844, 3.064, 18.157], [6.909, 1.571, 16.761], [1.534, 5.269, 22.492], [3.28, 0.343, 20.669], [8.53, 6.715, 20.972], [1.53, 2.829, 22.426], [1.221, 7.33, 14.808], [1.509, 5.733, 17.281], [8.531, 10.526, 22.489], [10.281, 5.599, 20.679], [6.802, 8.256, 18.383], [10.279, 9.378, 22.067], [8.497, 0.31, 17.262], [1.457, 9.398, 18.602], [5.03, 2.828, 22.427], [10.273, 2.874, 20.474], [8.552, 5.675, 17.074], [5.031, 5.268, 22.49], [10.237, 8.349, 18.43], [10.271, 8.125, 20.486], [8.528, 8.082, 22.447], [7.097, 8.554, 14.361], [6.779, 2.872, 20.472], [6.793, 6.616, 17.103], [8.53, 1.462, 20.957], [4.806, 6.122, 16.772], [5.033, 6.71, 20.968], [6.782, 4.121, 22.06], [5.267, 9.533, 18.784], [8.507, 9.491, 18.78], [6.843, 2.259, 14.268], [3.039, 8.066, 14.858], [3.28, 9.377, 22.064], [6.782, 5.597, 20.677], [1.532, 10.524, 22.486], [10.292, 3.093, 18.394], [5.029, 10.524, 22.487], [1.528, 8.082, 22.439], [8.532, 5.27, 22.493], [3.398, 8.578, 18.474], [3.327, 3.133, 18.114], [6.781, 9.376, 22.066], [4.846, 0.731, 15.286], [1.531, 6.711, 20.969], [6.781, 0.344, 20.672], [3.278, 8.122, 20.484], [8.59, 6.945, 18.808], [7.21, 2.135, 12.771], [6.142, 1.481, 15.368], [6.228, 8.866, 15.555], [8.571, 4.246, 18.572], [4.758, 0.347, 18.181], [7.721, 3.333, 14.962], [7.101, 9.436, 16.724], [7.695, 3.578, 12.153], [10.309, 6.967, 16.908], [3.907, 6.056, 14.708], [7.472, 4.056, 16.325], [8.344, 7.222, 10.029], [3.391, 10.452, 17.695], [9.338, 3.385, 12.858], [10.329, 7.153, 15.31], [10.039, 3.173, 15.666]]}, "run_times": ["melt and quench of 2 cells with the learned potential PET-MAD, 64 runs (160 atoms): 2,552 to 5,423 s each on 4 vCPUs (AMD EPYC, Intel Xeon).", "r²SCAN relaxation, 127 runs (160 atoms): 100 to 763 s each on 16 vCPUs (AMD EPYC, Intel Xeon).", "HSE06 single point, 4 runs (160 atoms): 381 to 795 s each on 16 vCPUs (AMD EPYC, Intel Xeon)."]}